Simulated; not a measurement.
{"formula": "Cu5O4(PO4)2", "space_group": "P-1", "property": "surface energy and band edges", "of": {"face": "(-1 1 1)", "termination": "half a plane of O, with half a plane of Cu at 0.69 Å, O at 0.88 Å, O at 1.28 Å, half a plane of O at 1.38 Å and Cu at 1.72 Å beneath it as cut"}, "method": {"name": "r²SCAN on a slab", "program": "dft"}, "notes": ["The cut isn't flat, but goes round some atoms.", "The cut breaks 11.0 Cu–O (1.83 to 2.08 Å) and 1.6 P–O (1.59 Å) bonds per nm², besides 1.6 Cu–O (2.57 Å) contacts, for the two new faces together.", "The slab is bare and stoichiometric. A learned potential (PET-OMat) chose its cut and starting positions, from which r²SCAN relaxed it, with its middle held.", "The remaining notes are on the crystal's structure and ground state.", "r²SCAN can choose the wrong magnetic order, or give one to a crystal that really has none."], "caution": "Some of these results are doubtful; see the notes after them.", "values": {"surface_energy_J_per_m2": null, "ionisation_energy_eV": null, "electron_affinity_eV": null}, "structure": {"cell": {"a": 4.507, "b": 5.835, "c": 8.142, "alpha": 75.48, "beta": 85.38, "gamma": 85.49}, "sites": [["Cu", "1a", 0, 0, 0], ["Cu", "1b", 0, 0, 0.5], ["Cu", "1c", 0, 0.5, 0], ["Cu", "2i", 0.0575, 0.5439, 0.3287], ["P", "2i", 0.4948, 0.1676, 0.2329], ["O", "2i", 0.1193, 0.2843, 0.8652], ["O", "2i", 0.1569, 0.3173, 0.5198], ["O", "2i", 0.3007, 0.41, 0.1778], ["O", "2i", 0.2761, 0.9737, 0.3005], ["O", "2i", 0.289, 0.7978, 0.6429], ["O", "2i", 0.3436, 0.8475, 0.9374]], "relaxed_in": "r²SCAN", "starting_structure": "a calculated one from the Alexandria database", "slab": {"atoms": 228, "thickness_A": 19.5, "surface_cell": {"a": 8.75, "b": 15.02, "gamma": 105.0}}}, "ground_state": {"method": "r²SCAN", "program": "dft", "energy_above_hull_meV_per_atom": 92, "magnetic_order": "antiferromagnetic"}, "notes_on_the_results": {"notes": ["The slab, or the cell that it's set against, may not have kept the crystal's state of spins and orbitals. More than 3.5 Å below the face, neighbouring atoms move 0.5 Å against each other as the slab relaxes, so it may no longer be a piece of this crystal. So its figures are unreliable, and none is given as a value.", "The remaining notes are on the crystal's structure and ground state.", "Without a U, the gap in r²SCAN of a compound with moments on an open d shell can be several times too narrow."], "on_the_method": {"known_error": "None applies, since it gives no value."}}, "run_times": {"this_property": ["The learned potential PET-OMat, first guess at the structure, which DFT may not use (38 atoms): 12 s on 4 vCPUs (AMD EPYC).", "The learned potential PET-OMat, screening and relaxations of candidate slabs, 6 runs: from 7 s (at most 96 atoms) to 13 min (at most 200 atoms, 9 faces) on 16 vCPUs (AMD EPYC), summing to 34 min.", "r²SCAN relaxation in a fixed cell, 2 runs (6 k-points, spin-polarised, cell with vacuum, 7 steps): 35 min (114 atoms) and 7.6 h (152 atoms) on 16 vCPUs (AMD EPYC).", "r²SCAN relaxation in a fixed cell, 6 runs (spin-polarised, cell with vacuum): from 62 min (114 atoms, 20 k-points, 6 steps) to 13 h (228 atoms, 15 k-points, 12 steps) on 32 vCPUs, summing to 24 h.", "r²SCAN single point, 8 runs (spin-polarised): from 2.8 min (38 atoms, 560 k-points) to 6.0 h (228 atoms, 28 k-points, cell with vacuum) on 32 vCPUs, summing to 10 h.", "r²SCAN single point, 2 runs (spin-polarised): 68 s (38 atoms, 126 k-points) and 6.0 min (114 atoms, 6 k-points, cell with vacuum) on 16 vCPUs (AMD EPYC).", "r²SCAN single point with band energies, 2 runs (spin-polarised, cell with vacuum): 76 min (304 atoms, 9 k-points, bands at 14 k-points) and 2.0 h (190 atoms, 35 k-points, bands at 17 k-points) on 32 vCPUs.", "r²SCAN single point with band energies, 2 runs (38 atoms, bands at 1 k-point, spin-polarised): 29 s (24 k-points) and 79 s (63 k-points) on 16 vCPUs.", "HSE06 single point with band energies (38 atoms, 24 k-points, bands at 8 k-points, spin-polarised): 18 min on 32 vCPUs (Intel Xeon).", "HSE06 single point, with its SCF unconverged, 2 runs (114 atoms, 6 k-points, spin-polarised, cell with vacuum): 30 min to 3.3 h each on 32 vCPUs.", "r²SCAN single point with band energies, out of memory (228 atoms, 28 k-points, bands at 17 k-points, spin-polarised, cell with vacuum): 2.3 min on 16 vCPUs (AMD EPYC).", "Together these used 1463 vCPU-hours.", "These runs were for 3 cuts of its faces together."]}}